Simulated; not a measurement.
{"material": "PtCoO₂ on InGaAs₂(001)", "family": "metallic compounds on III–V and II–VI semiconductors", "design": {"semiconductor": "InGaAs2", "face": "(001)", "contact": "PtCoO2"}, "name": "PtCoO₂ on InGaAs₂(001)", "semiconductor": "InGaAs2", "semiconductor_face": "(001)", "contact": "PtCoO2", "contact_structure": "delafossite", "contact_space_group": "R-3m", "spin": "none, so any magnetic order is left out", "terminating_element": null, "segregated_element": null, "method": "Periodic cells of alternating semiconductor and contact, each with two interfaces and its own orientation of the contact, which takes the strain. The learned potential PET-MAD chose each cell's endings and arrangement. Our DFT code then relaxed all but the semiconductor's middle in r²SCAN (PAW, 480 eV). A barrier joins r²SCAN's Fermi level to the bulk's HSE06 band edges through the electrostatic potential in that middle, with spin–orbit coupling in the valence edge. It and the interface energy are means of the cell's two interfaces. The interface energy is against the bulk semiconductor and the strained contact, whose strain energy is the learned potential's, at the chemical potentials given, and against the pure element for any added atoms. A relaxation has settled once its forces are under 0.12 eV/Å and the next step promises under 0.03 eV, or once they are under 0.35 eV/Å and two steps have gained under 0.03 eV.", "check_against_measurements": {"summary": "This method failed its comparison with measurements on such contacts. Against 47 published barriers of cleanly laid contacts on III–V crystals, nearly all pure metals and two on an antimony-covered face, it was 0.30 eV off (root mean square), and 0.19 eV too low on average. The difference between two contacts on one crystal was 0.22 eV off, which is worse than the 0.17 eV of predicting none, though the difference between two semiconductors under one metal did beat that. These compounds, the ordered alloys and interface energies are unchecked. So these values are this method's, and aren't known to be a real contact's.", "properties": {}}, "notes": ["a negative interface energy may mean that the two crystals gain by reacting, or may come from a free chemical potential's being put in the middle of its range. The barrier is that of the arrangements found, and another search could give a different one", "arsenic's chemical potential is against its layers as r²SCAN relaxed them, which lie much further apart than in grey arsenic", "every interface is clean and at 0 K; the search lets the outer 3 to 4 Å of each crystal mix, which for a reactive metal can take up most or all of the contact, as that may be only 11 Å thick", "the search is short and can miss the lowest arrangement, and the barriers have no image lowering or band bending", "the k-mesh is shifted to leave out the zone's centre, so states at a band's very edge aren't sampled; a negative barrier means that the Fermi level lies in the band, and its size is rough", "VASP supplied the band edges' small steps from the k-mesh to the true extrema, and the spin–orbit shift", "InGaAs₂ is an ordered crystal, which stands for the alloy with equal parts"], "caution": "Some of these results are doubtful; see the notes after them.", "electron_barrier_eV": 0.07, "hole_barrier_eV": 0.44, "hse06_band_gap_eV": 0.52, "interface_energy_J_per_m2": -1.68, "values_are": "means over the cells", "cells_without_a_result": 0, "barrier_standard_error_eV": 0.42, "barrier_standard_error_is": "from these cells' scatter", "chemical_potentials_against_the_elements_eV": {"In": -0.53, "Ga": -0.53, "As": -0.26, "Pt": -1.44, "Co": -1.44, "O": -0.72}, "cells": [{"contact_face": "(0001)", "contact_strains_percent": [2.0, -1.8], "area_angstrom2": 103.5, "formula": "As54Co44Ga30In31O91Pt30", "electron_barrier_eV": -0.35, "hole_barrier_eV": 0.87, "interface_energy_J_per_m2": -1.73, "rough_electron_barriers_at_the_semiconductors_upper_and_lower_faces_from_the_field_in_its_middle_eV": [-0.77, 0.07], "k_mesh": [4, 2, 1], "largest_force_eV_per_angstrom": 0.046, "relaxation_settled": true, "thickest_mixed_layer_angstrom": 1.0, "contact_atoms": 165, "contact_atoms_over_3.6_angstrom_from_the_semiconductors": 94, "structure_from_the_learned_potential": {"lattice_angstrom": [[-8.308, 0.0, 0.0], [-4.154, -12.462, 0.0], [3.437, 0.104, 43.86]], "species": ["O", "O", "O", "O", "O", "O", "O", "O", "O", "O", "O", "O", "O", "O", "O", "Co", "Co", "Co", "Co", "Co", "Co", "Co", "Co", "Co", "Co", "Co", "Co", "Co", "Co", "Co", "O", "O", "O", "O", "O", "O", "O", "O", "O", "O", "O", "O", "O", "O", "O", "In", "In", "In", "In", "In", "In", "O", "As", "As", "As", "As", "As", "As", "Ga", "Ga", "Ga", "Ga", "Ga", "Ga", "As", "As", "As", "As", "As", "As", "In", "In", "In", "In", "In", "In", "As", "As", "As", "As", "As", "As", "Ga", "Ga", "Ga", "Ga", "Ga", "Ga", "As", "As", "As", "As", "As", "As", "In", "In", "In", "In", "In", "In", "As", "As", "As", "As", "As", "As", "Ga", "Ga", "Ga", "Ga", "Ga", "Ga", "As", "As", "As", "As", "As", "As", "In", "In", "In", "In", "In", "In", "As", "As", "As", "As", "As", "As", "Ga", "Ga", "Ga", "Ga", "Ga", "Ga", "As", "As", "As", "As", "As", "As", "In", "In", "In", "In", "In", "In", "As", "As", "As", "As", "As", "As", "Ga", "In", "Ga", "Ga", "Ga", "Ga", "O", "O", "O", "O", "O", "O", "O", "O", "O", "O", "O", "O", "O", "O", "O", "Ga", "Co", "Co", "Co", "Co", "Co", "Co", "Co", "Co", "Co", "Co", "Co", "Co", "Co", "Co", "O", "O", "O", "O", "O", "O", "O", "O", "O", "O", "O", "O", "O", "O", "O", "Pt", "Pt", "Pt", "Pt", "Pt", "Pt", "Pt", "Pt", "Pt", "Pt", "Pt", "Pt", "Pt", "Pt", "Pt", "O", "O", "O", "O", "O", "O", "O", "O", "O", "O", "O", "O", "O", "O", "O", "Co", "Co", "Co", "Co", "Co", "Co", "Co", "Co", "Co", "Co", "Co", "Co", "Co", "Co", "Co", "O", "O", "O", "O", "O", "O", "O", "O", "O", "O", "O", "O", "O", "O", "O", "Pt", "Pt", "Pt", "Pt", "Pt", "Pt", "Pt", "Pt", "Pt", "Pt", "Pt", "Pt", "Pt", "Pt", "Pt"], "cartesian_positions_angstrom": [[-10.36, -6.376, -18.47], [-4.815, -6.379, -18.469], [-7.601, -6.378, -18.472], [-3.444, -3.874, -18.467], [-8.967, -3.875, -18.465], [-10.358, -11.341, -18.468], [-4.818, -11.368, -18.467], [-6.206, -3.842, -18.463], [-7.596, -11.367, -18.464], [-3.453, -8.861, -18.452], [-8.962, -8.864, -18.454], [-4.814, -1.376, -18.457], [-7.597, -1.378, -18.457], [-6.206, -8.851, -18.45], [-2.054, -1.371, -18.45], [-6.206, -10.509, -17.546], [-6.208, -5.496, -17.536], [-2.053, -3.032, -17.522], [-3.454, -5.516, -17.514], [-10.361, -8.007, -17.511], [-8.962, -5.518, -17.51], [-11.759, -10.508, -17.507], [-6.207, -0.518, -17.51], [-8.964, -10.506, -17.504], [-4.813, -3.043, -17.489], [-7.599, -3.043, -17.486], [-7.598, -8.006, -17.476], [-0.656, -0.532, -17.482], [-4.821, -8.01, -17.471], [-3.45, -0.533, -17.479], [-4.841, -4.683, -16.554], [-6.216, -7.111, -16.547], [-7.57, -4.687, -16.544], [-4.86, -9.68, -16.532], [-10.362, -9.681, -16.526], [-6.206, -2.179, -16.519], [-7.546, -9.67, -16.518], [-3.389, -7.137, -16.511], [-9.014, -2.169, -16.516], [-9.024, -7.138, -16.51], [-2.052, -4.712, -16.511], [-3.397, -2.171, -16.513], [-11.686, -12.128, -16.494], [-9.037, -12.123, -16.481], [-6.21, -12.216, -16.409], [-2.091, -6.208, -14.914], [-2.041, -1.546, -14.895], [-10.348, -10.976, -14.84], [-6.203, -10.153, -14.766], [-6.23, -6.352, -14.588], [-6.197, -2.125, -14.468], [-5.807, -8.299, -13.885], [-4.108, -10.685, -13.26], [-4.069, -5.98, -13.225], [-8.334, -10.446, -13.228], [-8.417, -6.215, -13.207], [-4.005, -1.95, -13.136], [-8.398, -2.075, -13.141], [-4.612, -8.328, -12.389], [-8.484, -8.333, -11.827], [-8.357, -4.201, -11.813], [-4.047, -4.066, -11.763], [-8.288, -12.376, -11.739], [-8.25, -0.052, -11.704], [-10.625, -8.321, -10.634], [-6.336, -8.317, -10.576], [-6.213, -4.133, -10.516], [-6.201, -12.452, -10.405], [-6.187, -0.0, -10.375], [-2.038, -4.144, -10.369], [-6.223, -6.261, -8.936], [-10.391, -6.358, -8.922], [-10.39, -10.269, -8.915], [-6.22, -10.315, -8.878], [-6.22, -2.11, -8.849], [-2.064, -2.053, -8.812], [-8.315, -10.372, -7.293], [-8.305, -6.238, -7.31], [-4.143, -10.374, -7.281], [-4.156, -6.237, -7.301], [-4.153, -2.083, -7.255], [-8.288, -2.077, -7.254], [-8.308, -8.308, -5.92], [-8.308, -4.154, -5.92], [-4.154, -8.308, -5.92], [-4.154, -4.154, -5.92], [-4.154, 0.0, -5.92], [0.0, 0.0, -5.92], [-10.385, -8.308, -4.557], [-2.077, -4.154, -4.557], [-6.231, -8.308, -4.557], [-6.231, -4.154, -4.557], [-6.231, 0.0, -4.557], [-2.077, 0.0, -4.557], [-10.385, -10.385, -2.96], [-2.077, -6.231, -2.96], [-6.231, -10.385, -2.96], [-6.231, -6.231, -2.96], [-6.231, -2.077, -2.96], [-2.077, -2.077, -2.96], [-8.308, -10.385, -1.363], [-8.308, -6.231, -1.363], [-4.154, -10.385, -1.363], [-4.154, -6.231, -1.363], [-4.154, -2.077, -1.363], [-8.308, -2.077, -1.363], [-8.308, -8.308, 0.0], [-8.308, -4.154, 0.0], [-4.154, -8.308, 0.0], [-4.154, -4.154, 0.0], [-4.154, 0.0, 0.0], [0.0, 0.0, 0.0], [-10.385, -8.308, 1.363], [-2.077, -4.154, 1.363], [-6.231, -8.308, 1.363], [-6.231, -4.154, 1.363], [-6.231, 0.0, 1.363], [-2.077, 0.0, 1.363], [-10.385, -10.385, 2.96], [-2.077, -6.231, 2.96], [-6.231, -10.385, 2.96], [-6.231, -6.231, 2.96], [-6.231, -2.077, 2.96], [-2.077, -2.077, 2.96], [-8.308, -10.385, 4.557], [-8.308, -6.231, 4.557], [-4.154, -10.385, 4.557], [-4.154, -6.231, 4.557], [-4.154, -2.077, 4.557], [-8.308, -2.077, 4.557], [-8.308, -8.308, 5.92], [-8.308, -4.154, 5.92], [-4.154, -8.308, 5.92], [-4.154, -4.154, 5.92], [-4.154, 0.0, 5.92], [0.0, 0.0, 5.92], [-10.393, -8.284, 7.296], [-2.072, -4.2, 7.314], [-6.225, -8.293, 7.29], [-6.236, -4.19, 7.307], [-6.26, -0.028, 7.297], [-2.047, -0.04, 7.295], [-6.057, -10.398, 8.808], [-10.588, -10.385, 8.813], [-1.883, -2.124, 8.877], [-6.412, -2.114, 8.874], [-6.145, -6.254, 8.937], [-2.182, -6.256, 8.966], [-8.321, -10.436, 10.185], [-4.148, -1.908, 10.289], [-8.305, -6.26, 10.449], [-4.179, -5.958, 10.592], [-4.171, -10.211, 10.619], [-8.296, -2.111, 10.727], [-8.3, -12.331, 11.571], [-8.252, -8.549, 11.892], [-4.152, -12.313, 11.941], [-8.272, -4.35, 11.999], [-4.184, -7.911, 12.096], [-4.154, -3.137, 12.288], [-2.856, -7.239, 13.425], [-5.472, -12.176, 13.389], [-9.619, -4.591, 13.425], [-11.141, -12.173, 13.388], [-8.307, -12.183, 13.409], [-5.491, -7.222, 13.468], [-6.978, -4.63, 13.47], [-2.831, -2.229, 13.472], [-5.474, -2.238, 13.473], [-4.151, -4.571, 13.503], [-6.948, -9.581, 13.502], [-9.654, -9.579, 13.506], [-8.277, -7.225, 13.553], [-4.161, -9.537, 13.499], [-8.303, -2.2, 13.564], [-9.709, -6.309, 14.41], [-6.914, -11.284, 14.428], [-9.7, -11.281, 14.428], [-1.375, -1.334, 14.459], [-6.927, -1.333, 14.46], [-6.91, -6.319, 14.488], [-4.168, -6.315, 14.491], [-11.071, -8.807, 14.51], [-5.55, -8.794, 14.516], [-4.153, -1.328, 14.502], [-2.752, -3.797, 14.53], [-4.155, -11.275, 14.475], [-5.556, -3.812, 14.534], [-8.295, -3.781, 14.573], [-8.304, -8.819, 14.596], [-2.764, -0.454, 15.409], [-5.54, -0.454, 15.41], [-8.306, -0.471, 15.411], [-5.542, -5.464, 15.446], [-8.305, -10.504, 15.428], [-2.784, -5.446, 15.454], [-11.066, -10.457, 15.427], [-5.551, -10.458, 15.43], [-4.153, -7.939, 15.468], [-8.266, -5.462, 15.477], [-4.151, -2.968, 15.476], [-6.908, -7.936, 15.496], [-1.388, -2.945, 15.482], [-6.91, -2.942, 15.485], [-9.707, -7.975, 15.506], [-5.542, -10.455, 17.444], [-8.306, -10.478, 17.448], [-2.765, -0.472, 17.433], [-11.072, -10.456, 17.444], [-5.539, -0.474, 17.434], [-4.15, -2.97, 17.475], [-8.306, -0.48, 17.438], [-6.916, -2.959, 17.479], [-5.535, -5.466, 17.461], [-1.384, -2.962, 17.477], [-8.292, -5.473, 17.48], [-6.916, -7.948, 17.483], [-2.764, -5.463, 17.474], [-9.697, -7.968, 17.494], [-4.151, -7.949, 17.47], [-5.535, -10.447, 19.453], [-8.305, -10.447, 19.455], [-2.765, -0.482, 19.448], [-11.074, -10.448, 19.454], [-5.536, -0.482, 19.449], [-4.15, -2.971, 19.471], [-8.304, -0.481, 19.447], [-6.92, -2.973, 19.475], [-5.534, -5.464, 19.469], [-1.38, -2.974, 19.475], [-8.306, -5.467, 19.481], [-6.922, -7.958, 19.481], [-2.762, -5.467, 19.475], [-9.688, -7.958, 19.489], [-4.149, -7.958, 19.471], [-4.152, -9.604, 20.426], [-6.921, -9.604, 20.428], [-5.536, -12.094, 20.416], [-9.69, -9.604, 20.431], [-8.306, -12.095, 20.416], [-2.766, -2.121, 20.429], [-11.075, -12.095, 20.417], [-5.536, -2.121, 20.43], [-4.151, -4.616, 20.433], [-8.305, -2.121, 20.431], [-6.92, -4.616, 20.436], [-5.535, -7.11, 20.435], [-9.69, -4.616, 20.438], [-8.305, -7.11, 20.444], [-2.767, -7.11, 20.44], [-11.076, -8.758, 21.401], [-5.536, -8.757, 21.394], [-4.151, -11.248, 21.383], [-8.304, -8.76, 21.4], [-6.92, -11.249, 21.384], [-1.382, -1.269, 21.388], [-9.69, -11.251, 21.384], [-4.15, -1.27, 21.388], [-2.767, -3.763, 21.397], [-6.92, -1.27, 21.392], [-5.534, -3.764, 21.394], [-4.152, -6.258, 21.394], [-8.304, -3.764, 21.396], [-6.918, -6.259, 21.397], [-9.691, -6.258, 21.401], [-6.922, -11.247, 23.391], [-9.689, -11.259, 23.392], [-4.156, -1.272, 23.4], [-4.157, -11.257, 23.393], [-6.924, -1.273, 23.4], [-5.534, -3.769, 23.398], [-1.38, -1.271, 23.4], [-8.31, -3.769, 23.398], [-6.922, -6.27, 23.398], [-2.769, -3.754, 23.398], [-9.689, -6.269, 23.401], [-8.314, -8.76, 23.406], [-4.158, -6.268, 23.397], [-11.077, -8.756, 23.404], [-5.533, -8.76, 23.403]]}, "structure_relaxed_in_r2scan": {"lattice_angstrom": [[-8.308, 0.0, 0.0], [-4.154, -12.462, 0.0], [3.442, 0.086, 43.873]], "species": ["O", "O", "O", "O", "O", "O", "O", "O", "O", "O", "O", "O", "O", "O", "O", "Co", "Co", "Co", "Co", "Co", "Co", "Co", "Co", "Co", "Co", "Co", "Co", "Co", "Co", "Co", "O", "O", "O", "O", "O", "O", "O", "O", "O", "O", "O", "O", "O", "O", "O", "In", "In", "In", "In", "In", "In", "O", "As", "As", "As", "As", "As", "As", "Ga", "Ga", "Ga", "Ga", "Ga", "Ga", "As", "As", "As", "As", "As", "As", "In", "In", "In", "In", "In", "In", "As", "As", "As", "As", "As", "As", "Ga", "Ga", "Ga", "Ga", "Ga", "Ga", "As", "As", "As", "As", "As", "As", "In", "In", "In", "In", "In", "In", "As", "As", "As", "As", "As", "As", "Ga", "Ga", "Ga", "Ga", "Ga", "Ga", "As", "As", "As", "As", "As", "As", "In", "In", "In", "In", "In", "In", "As", "As", "As", "As", "As", "As", "Ga", "Ga", "Ga", "Ga", "Ga", "Ga", "As", "As", "As", "As", "As", "As", "In", "In", "In", "In", "In", "In", "As", "As", "As", "As", "As", "As", "Ga", "In", "Ga", "Ga", "Ga", "Ga", "O", "O", "O", "O", "O", "O", "O", "O", "O", "O", "O", "O", "O", "O", "O", "Ga", "Co", "Co", "Co", "Co", "Co", "Co", "Co", "Co", "Co", "Co", "Co", "Co", "Co", "Co", "O", "O", "O", "O", "O", "O", "O", "O", "O", "O", "O", "O", "O", "O", "O", "Pt", "Pt", "Pt", "Pt", "Pt", "Pt", "Pt", "Pt", "Pt", "Pt", "Pt", "Pt", "Pt", "Pt", "Pt", "O", "O", "O", "O", "O", "O", "O", "O", "O", "O", "O", "O", "O", "O", "O", "Co", "Co", "Co", "Co", "Co", "Co", "Co", "Co", "Co", "Co", "Co", "Co", "Co", "Co", "Co", "O", "O", "O", "O", "O", "O", "O", "O", "O", "O", "O", "O", "O", "O", "O", "Pt", "Pt", "Pt", "Pt", "Pt", "Pt", "Pt", "Pt", "Pt", "Pt", "Pt", "Pt", "Pt", "Pt", "Pt"], "cartesian_positions_angstrom": [[-10.36, -6.369, -18.486], [-4.815, -6.374, -18.48], [-7.601, -6.374, -18.483], [-3.444, -3.868, -18.482], [-8.967, -3.868, -18.482], [-10.358, -11.336, -18.481], [-4.819, -11.362, -18.475], [-6.206, -3.84, -18.478], [-7.597, -11.362, -18.471], [-3.454, -8.856, -18.464], [-8.962, -8.858, -18.466], [-4.814, -1.37, -18.47], [-7.596, -1.372, -18.472], [-6.207, -8.845, -18.462], [-2.054, -1.363, -18.468], [-6.206, -10.501, -17.547], [-6.207, -5.489, -17.543], [-2.052, -3.025, -17.535], [-3.452, -5.51, -17.525], [-10.361, -7.998, -17.519], [-8.961, -5.511, -17.524], [-11.758, -10.504, -17.515], [-6.206, -0.508, -17.518], [-8.964, -10.501, -17.511], [-4.812, -3.041, -17.501], [-7.599, -3.041, -17.5], [-7.599, -8.0, -17.485], [-0.654, -0.528, -17.495], [-4.818, -8.004, -17.48], [-3.449, -0.53, -17.49], [-4.842, -4.674, -16.549], [-6.214, -7.108, -16.544], [-7.57, -4.678, -16.542], [-4.859, -9.671, -16.528], [-10.363, -9.681, -16.524], [-6.205, -2.179, -16.526], [-7.549, -9.664, -16.516], [-3.382, -7.13, -16.509], [-9.02, -2.163, -16.522], [-9.031, -7.13, -16.512], [-2.051, -4.705, -16.516], [-3.389, -2.164, -16.516], [-11.685, -12.124, -16.499], [-9.041, -12.116, -16.482], [-6.208, -12.226, -16.411], [-2.08, -6.181, -14.926], [-2.038, -1.529, -14.9], [-10.346, -10.978, -14.847], [-6.21, -10.139, -14.757], [-6.224, -6.343, -14.582], [-6.196, -2.255, -14.466], [-5.833, -8.292, -13.885], [-4.102, -10.698, -13.27], [-4.05, -5.98, -13.224], [-8.344, -10.453, -13.222], [-8.418, -6.221, -13.198], [-4.001, -1.969, -13.144], [-8.405, -2.103, -13.147], [-4.617, -8.334, -12.418], [-8.48, -8.343, -11.824], [-8.37, -4.208, -11.805], [-4.037, -4.063, -11.756], [-8.309, -12.391, -11.748], [-8.243, -0.072, -11.714], [-10.638, -8.324, -10.636], [-6.321, -8.326, -10.573], [-6.215, -4.139, -10.514], [-6.208, -12.457, -10.418], [-6.193, -0.008, -10.363], [-2.039, -4.144, -10.346], [-6.224, -6.268, -8.938], [-10.392, -6.366, -8.922], [-10.391, -10.272, -8.917], [-6.221, -10.327, -8.883], [-6.218, -2.117, -8.847], [-2.063, -2.044, -8.812], [-8.316, -10.377, -7.29], [-8.306, -6.237, -7.307], [-4.144, -10.379, -7.279], [-4.158, -6.236, -7.297], [-4.152, -2.084, -7.251], [-8.288, -2.076, -7.25], [-8.308, -8.308, -5.92], [-8.308, -4.154, -5.92], [-4.154, -8.308, -5.92], [-4.154, -4.154, -5.92], [-4.154, 0.0, -5.92], [0.0, 0.0, -5.92], [-10.385, -8.308, -4.557], [-2.077, -4.154, -4.557], [-6.231, -8.308, -4.557], [-6.231, -4.154, -4.557], [-6.231, 0.0, -4.557], [-2.077, 0.0, -4.557], [-10.385, -10.385, -2.96], [-2.077, -6.231, -2.96], [-6.231, -10.385, -2.96], [-6.231, -6.231, -2.96], [-6.231, -2.077, -2.96], [-2.077, -2.077, -2.96], [-8.308, -10.385, -1.363], [-8.308, -6.231, -1.363], [-4.154, -10.385, -1.363], [-4.154, -6.231, -1.363], [-4.154, -2.077, -1.363], [-8.308, -2.077, -1.363], [-8.308, -8.308, 0.0], [-8.308, -4.154, 0.0], [-4.154, -8.308, 0.0], [-4.154, -4.154, 0.0], [-4.154, 0.0, 0.0], [0.0, 0.0, 0.0], [-10.385, -8.308, 1.363], [-2.077, -4.154, 1.363], [-6.231, -8.308, 1.363], [-6.231, -4.154, 1.363], [-6.231, 0.0, 1.363], [-2.077, 0.0, 1.363], [-10.385, -10.385, 2.96], [-2.077, -6.231, 2.96], [-6.231, -10.385, 2.96], [-6.231, -6.231, 2.96], [-6.231, -2.077, 2.96], [-2.077, -2.077, 2.96], [-8.308, -10.385, 4.557], [-8.308, -6.231, 4.557], [-4.154, -10.385, 4.557], [-4.154, -6.231, 4.557], [-4.154, -2.077, 4.557], [-8.308, -2.077, 4.557], [-8.308, -8.308, 5.92], [-8.308, -4.154, 5.92], [-4.154, -8.308, 5.92], [-4.154, -4.154, 5.92], [-4.154, 0.0, 5.92], [0.0, 0.0, 5.92], [-10.394, -8.277, 7.291], [-2.072, -4.197, 7.305], [-6.224, -8.282, 7.288], [-6.236, -4.19, 7.3], [-6.258, -0.024, 7.291], [-2.049, -0.033, 7.29], [-6.048, -10.389, 8.815], [-10.582, -10.38, 8.82], [-1.88, -2.117, 8.875], [-6.41, -2.11, 8.872], [-6.136, -6.243, 8.952], [-2.18, -6.245, 8.969], [-8.312, -10.437, 10.187], [-4.145, -1.908, 10.283], [-8.304, -6.262, 10.461], [-4.166, -5.937, 10.618], [-4.163, -10.208, 10.633], [-8.295, -2.113, 10.727], [-8.298, -12.336, 11.572], [-8.26, -8.548, 11.899], [-4.153, -12.327, 11.95], [-8.282, -4.342, 12.006], [-4.179, -7.917, 12.106], [-4.158, -3.158, 12.262], [-2.854, -7.24, 13.435], [-5.472, -12.184, 13.375], [-9.621, -4.598, 13.42], [-11.147, -12.182, 13.376], [-8.308, -12.188, 13.401], [-5.492, -7.229, 13.462], [-6.985, -4.629, 13.455], [-2.838, -2.233, 13.455], [-5.473, -2.242, 13.456], [-4.155, -4.569, 13.497], [-6.953, -9.578, 13.495], [-9.656, -9.576, 13.494], [-8.28, -7.228, 13.553], [-4.165, -9.529, 13.492], [-8.305, -2.193, 13.562], [-9.71, -6.308, 14.417], [-6.913, -11.276, 14.426], [-9.704, -11.275, 14.425], [-1.377, -1.333, 14.462], [-6.93, -1.333, 14.463], [-6.912, -6.316, 14.484], [-4.174, -6.316, 14.494], [-11.076, -8.807, 14.515], [-5.551, -8.794, 14.522], [-4.155, -1.331, 14.491], [-2.754, -3.792, 14.528], [-4.157, -11.271, 14.473], [-5.558, -3.806, 14.532], [-8.299, -3.778, 14.571], [-8.306, -8.818, 14.596], [-2.764, -0.45, 15.408], [-5.544, -0.45, 15.409], [-8.308, -0.472, 15.424], [-5.549, -5.46, 15.452], [-8.307, -10.503, 15.439], [-2.785, -5.447, 15.455], [-11.07, -10.459, 15.436], [-5.551, -10.457, 15.438], [-4.157, -7.947, 15.48], [-8.277, -5.463, 15.474], [-4.155, -2.968, 15.481], [-6.908, -7.934, 15.498], [-1.391, -2.94, 15.486], [-6.91, -2.94, 15.488], [-9.711, -7.971, 15.506], [-5.541, -10.455, 17.45], [-8.305, -10.475, 17.45], [-2.765, -0.467, 17.434], [-11.073, -10.456, 17.45], [-5.539, -0.469, 17.434], [-4.15, -2.969, 17.473], [-8.308, -0.482, 17.439], [-6.915, -2.957, 17.479], [-5.539, -5.466, 17.466], [-1.385, -2.96, 17.479], [-8.29, -5.467, 17.482], [-6.917, -7.944, 17.486], [-2.771, -5.457, 17.478], [-9.699, -7.98, 17.496], [-4.152, -7.951, 17.475], [-5.534, -10.45, 19.453], [-8.305, -10.451, 19.454], [-2.765, -0.481, 19.443], [-11.075, -10.452, 19.454], [-5.536, -0.482, 19.444], [-4.15, -2.973, 19.466], [-8.306, -0.483, 19.448], [-6.92, -2.974, 19.47], [-5.534, -5.467, 19.464], [-1.38, -2.975, 19.47], [-8.307, -5.47, 19.474], [-6.922, -7.962, 19.478], [-2.763, -5.469, 19.47], [-9.689, -7.964, 19.484], [-4.15, -7.962, 19.472], [-4.151, -9.606, 20.431], [-6.92, -9.606, 20.431], [-5.535, -12.097, 20.42], [-9.69, -9.607, 20.434], [-8.305, -12.097, 20.419], [-2.765, -2.122, 20.428], [-11.075, -12.097, 20.421], [-5.535, -2.123, 20.429], [-4.15, -4.618, 20.433], [-8.305, -2.124, 20.432], [-6.92, -4.619, 20.435], [-5.535, -7.112, 20.437], [-9.689, -4.619, 20.437], [-8.306, -7.113, 20.443], [-2.766, -7.113, 20.44], [-11.076, -8.762, 21.407], [-5.535, -8.76, 21.402], [-4.151, -11.252, 21.393], [-8.304, -8.763, 21.405], [-6.92, -11.252, 21.391], [-1.382, -1.274, 21.395], [-9.689, -11.254, 21.392], [-4.15, -1.274, 21.392], [-2.767, -3.765, 21.399], [-6.919, -1.275, 21.397], [-5.534, -3.766, 21.396], [-4.151, -6.261, 21.398], [-8.304, -3.768, 21.399], [-6.918, -6.262, 21.399], [-9.691, -6.261, 21.402], [-6.919, -11.251, 23.395], [-9.686, -11.263, 23.397], [-4.153, -1.279, 23.4], [-4.155, -11.263, 23.399], [-6.92, -1.277, 23.402], [-5.53, -3.772, 23.396], [-1.376, -1.276, 23.402], [-8.309, -3.775, 23.398], [-6.918, -6.276, 23.398], [-2.765, -3.758, 23.399], [-9.685, -6.275, 23.402], [-8.313, -8.767, 23.408], [-4.156, -6.276, 23.399], [-11.074, -8.762, 23.409], [-5.529, -8.764, 23.406]]}}, {"contact_face": "(0001)", "contact_strains_percent": [4.1, 0.2], "area_angstrom2": 86.3, "formula": "As50Co36Ga25In30O74Pt24", "electron_barrier_eV": 0.5, "hole_barrier_eV": 0.02, "interface_energy_J_per_m2": -1.63, "k_mesh": [6, 2, 1], "largest_force_eV_per_angstrom": 0.034, "relaxation_settled": true, "thickest_mixed_layer_angstrom": 1.0, "contact_atoms": 134, "contact_atoms_over_3.6_angstrom_from_the_semiconductors": 84, "structure_from_the_learned_potential": {"lattice_angstrom": [[4.154, 4.154, 0.0], [-12.462, 8.308, 0.0], [2.522, 1.424, 46.765]], "species": ["O", "O", "O", "O", "O", "O", "O", "O", "O", "O", "O", "O", "Co", "Co", "Co", "Co", "Co", "Co", "Co", "Co", "Co", "Co", "Co", "Co", "O", "O", "O", "O", "O", "O", "O", "O", "O", "O", "O", "O", "In", "In", "In", "In", "In", "O", "As", "As", "As", "As", "As", "Ga", "Ga", "Ga", "Ga", "Ga", "As", "As", "As", "As", "As", "In", "In", "In", "In", "In", "As", "As", "As", "As", "As", "Ga", "Ga", "Ga", "Ga", "Ga", "As", "As", "As", "As", "As", "In", "In", "In", "In", "In", "As", "As", "As", "As", "As", "Ga", "Ga", "Ga", "Ga", "Ga", "As", "As", "As", "As", "As", "In", "In", "In", "In", "In", "As", "As", "As", "As", "As", "Ga", "Ga", "Ga", "Ga", "Ga", "As", "As", "As", "As", "As", "In", "In", "In", "In", "In", "As", "As", "As", "As", "As", "Ga", "Ga", "Ga", "Ga", "Ga", "As", "As", "As", "As", "As", "O", "In", "In", "In", "In", "In", "O", "O", "O", "O", "O", "O", "O", "O", "O", "O", "O", "O", "Co", "Co", "Co", "Co", "Co", "Co", "Co", "Co", "Co", "Co", "Co", "Co", "O", "O", "O", "O", "O", "O", "O", "O", "O", "O", "O", "O", "Pt", "Pt", "Pt", "Pt", "Pt", "Pt", "Pt", "Pt", "Pt", "Pt", "Pt", "Pt", "O", "O", "O", "O", "O", "O", "O", "O", "O", "O", "O", "O", "Co", "Co", "Co", "Co", "Co", "Co", "Co", "Co", "Co", "Co", "Co", "Co", "O", "O", "O", "O", "O", "O", "O", "O", "O", "O", "O", "O", "Pt", "Pt", "Pt", "Pt", "Pt", "Pt", "Pt", "Pt", "Pt", "Pt", "Pt", "Pt"], "cartesian_positions_angstrom": [[-6.713, 10.937, -18.449], [-3.252, 7.487, -18.47], [-2.567, 4.685, -18.467], [-0.455, 6.788, -18.454], [-8.058, 6.093, -18.434], [-6.019, 8.136, -18.43], [-1.855, 1.916, -18.433], [0.907, 1.261, -18.42], [-8.772, 8.851, -18.416], [0.208, 4.022, -18.428], [2.97, 3.316, -18.414], [-5.297, 5.368, -18.42], [-2.082, 6.301, -17.6], [-5.517, 9.745, -17.531], [-10.393, 8.374, -17.5], [-1.394, 3.534, -17.511], [-8.302, 10.469, -17.491], [0.683, 5.62, -17.499], [-4.818, 7.007, -17.494], [1.36, 2.855, -17.475], [-6.936, 4.897, -17.492], [-0.684, 0.761, -17.476], [-7.615, 7.691, -17.462], [-4.142, 4.223, -17.468], [-4.371, 8.597, -16.58], [-9.275, 7.175, -16.556], [-9.936, 10.006, -16.539], [-0.968, 5.164, -16.558], [-3.617, 5.85, -16.556], [-7.1, 9.351, -16.526], [-6.414, 6.509, -16.528], [-7.794, 12.029, -16.516], [-0.286, 2.362, -16.513], [-2.942, 3.038, -16.516], [-1.636, 7.865, -16.496], [1.875, 4.513, -16.459], [-2.059, 6.298, -14.927], [-6.478, 10.766, -14.9], [-1.998, 1.916, -14.904], [-10.35, 10.347, -14.502], [-6.291, 6.182, -14.491], [-10.08, 8.369, -13.927], [0.014, 6.229, -13.296], [-8.515, 5.922, -13.284], [-4.066, 6.217, -13.186], [-0.099, 2.16, -13.146], [-8.263, 10.543, -13.028], [-8.95, 8.229, -12.402], [-4.146, 4.11, -11.858], [-0.101, 4.233, -11.825], [-0.046, 0.109, -11.708], [-4.183, 8.245, -11.68], [-6.375, 8.256, -10.612], [1.979, 4.192, -10.461], [-6.193, 4.163, -10.462], [-2.125, 4.18, -10.439], [-10.435, 8.315, -10.428], [-6.2, 10.272, -8.959], [-6.225, 6.314, -8.907], [2.116, 2.098, -8.871], [-2.083, 2.087, -8.851], [-2.091, 6.267, -8.845], [-8.306, 6.226, -7.295], [-0.005, 6.234, -7.264], [-4.172, 6.233, -7.269], [-8.263, 10.388, -7.291], [0.014, 2.08, -7.283], [-8.308, 8.308, -5.92], [-4.154, 4.154, -5.92], [-4.154, 8.308, -5.92], [0.0, 0.0, -5.92], [0.0, 4.154, -5.92], [-10.385, 8.308, -4.557], [-6.231, 4.154, -4.557], [-6.231, 8.308, -4.557], [2.077, 4.154, -4.557], [-2.077, 4.154, -4.557], [-6.231, 10.385, -2.96], [-2.077, 6.231, -2.96], [-6.231, 6.231, -2.96], [-10.385, 10.385, -2.96], [-2.077, 2.077, -2.96], [-8.308, 6.231, -1.363], [0.0, 6.231, -1.363], [-4.154, 6.231, -1.363], [-8.308, 10.385, -1.363], [0.0, 2.077, -1.363], [-8.308, 8.308, 0.0], [-4.154, 4.154, 0.0], [-4.154, 8.308, 0.0], [0.0, 0.0, 0.0], [0.0, 4.154, 0.0], [-10.385, 8.308, 1.363], [-6.231, 4.154, 1.363], [-6.231, 8.308, 1.363], [2.077, 4.154, 1.363], [-2.077, 4.154, 1.363], [-6.231, 10.385, 2.96], [-2.077, 6.231, 2.96], [-6.231, 6.231, 2.96], [-10.385, 10.385, 2.96], [-2.077, 2.077, 2.96], [-8.308, 6.231, 4.557], [0.0, 6.231, 4.557], [-4.154, 6.231, 4.557], [-8.308, 10.385, 4.557], [0.0, 2.077, 4.557], [-8.308, 8.308, 5.92], [-4.154, 4.154, 5.92], [-4.154, 8.308, 5.92], [0.0, 0.0, 5.92], [0.0, 4.154, 5.92], [-10.38, 8.316, 7.292], [-6.237, 4.122, 7.276], [-6.234, 8.32, 7.258], [2.079, 4.189, 7.294], [-2.076, 4.147, 7.293], [-6.265, 6.23, 8.812], [-6.224, 10.377, 8.874], [-10.378, 10.419, 8.882], [-1.992, 6.213, 8.916], [-2.167, 2.1, 8.953], [-4.201, 6.249, 10.388], [0.009, 1.98, 10.46], [-8.282, 10.308, 10.473], [-8.294, 6.202, 10.485], [-0.02, 6.1, 10.607], [-4.334, 4.149, 11.656], [-12.305, 8.237, 11.793], [-4.168, 8.258, 11.8], [-8.317, 8.263, 11.863], [0.016, 3.569, 12.338], [-2.334, 4.16, 13.058], [2.298, 4.041, 13.135], [-2.132, 8.059, 13.214], [-6.217, 8.357, 13.226], [-10.324, 8.302, 13.293], [-0.053, 2.591, 13.977], [-6.226, 6.118, 14.481], [-1.979, 2.036, 14.528], [1.794, 2.156, 14.884], [-6.256, 10.409, 14.931], [-1.833, 5.877, 14.925], [-0.565, 4.611, 16.501], [-8.881, 6.608, 16.515], [-1.241, 7.253, 16.514], [-3.25, 5.296, 16.518], [-9.576, 9.452, 16.542], [-2.576, 2.45, 16.525], [2.227, 3.792, 16.541], [-6.079, 5.978, 16.525], [0.224, 1.769, 16.55], [-6.742, 8.784, 16.551], [-7.431, 11.427, 16.575], [-3.989, 8.02, 16.565], [-8.371, 8.253, 17.475], [-4.896, 4.779, 17.458], [-7.691, 5.458, 17.486], [-5.584, 7.578, 17.49], [0.629, 3.388, 17.496], [-2.125, 4.091, 17.489], [-1.425, 1.284, 17.5], [-0.056, 6.148, 17.498], [-9.063, 10.992, 17.529], [-11.13, 8.918, 17.532], [-2.843, 6.873, 17.52], [-6.29, 10.309, 17.607], [-7.216, 7.094, 18.419], [-3.739, 3.618, 18.412], [-6.491, 4.327, 18.422], [-4.449, 6.373, 18.425], [-0.98, 2.905, 18.427], [1.12, 4.992, 18.43], [3.885, 4.284, 18.457], [1.783, 2.23, 18.461], [-1.652, 5.681, 18.444], [-9.949, 7.774, 18.471], [-7.906, 9.822, 18.475], [-5.097, 9.136, 18.467], [-3.742, 3.614, 20.416], [-0.977, 2.907, 20.427], [-1.656, 5.678, 20.433], [1.114, 4.991, 20.429], [3.881, 4.29, 20.451], [-9.961, 7.771, 20.461], [-7.213, 7.083, 20.426], [1.787, 2.227, 20.454], [-7.904, 9.827, 20.463], [-5.107, 9.135, 20.455], [-2.345, 8.467, 20.424], [-4.443, 6.372, 20.426], [-3.74, 3.608, 22.42], [-0.968, 2.912, 22.431], [-1.662, 5.685, 22.428], [1.11, 4.99, 22.432], [3.878, 4.297, 22.452], [-9.973, 7.763, 22.459], [-7.205, 7.074, 22.437], [1.798, 2.223, 22.452], [-7.895, 9.841, 22.46], [-5.124, 9.148, 22.45], [-2.357, 8.457, 22.427], [-4.433, 6.381, 22.428], [-3.267, 5.212, 23.372], [-0.498, 4.518, 23.375], [-1.19, 7.289, 23.37], [-2.575, 2.442, 23.373], [0.193, 1.749, 23.392], [-9.499, 9.366, 23.402], [-6.728, 8.672, 23.394], [2.271, 3.827, 23.392], [-7.421, 11.443, 23.404], [-8.805, 6.596, 23.394], [-6.036, 5.904, 23.377], [-3.957, 7.98, 23.384], [-2.789, 6.813, 24.326], [-0.024, 6.125, 24.313], [-4.87, 4.739, 24.313], [-2.102, 4.046, 24.316], [0.666, 3.356, 24.332], [-9.027, 10.973, 24.347], [-6.252, 10.275, 24.346], [-1.414, 1.282, 24.332], [-11.104, 8.895, 24.348], [-8.33, 8.199, 24.338], [-5.559, 7.504, 24.332], [-7.634, 5.428, 24.332], [-0.039, 6.113, 26.31], [-1.42, 1.286, 26.336], [-2.092, 4.052, 26.316], [0.666, 3.344, 26.332], [-9.031, 10.983, 26.348], [-6.251, 10.272, 26.35], [-7.648, 5.414, 26.335], [-11.116, 8.891, 26.351], [-8.342, 8.205, 26.333], [-5.549, 7.512, 26.334], [-2.782, 6.799, 26.337], [-4.883, 4.751, 26.308]]}, "structure_relaxed_in_r2scan": {"lattice_angstrom": [[4.154, 4.154, 0.0], [-12.462, 8.308, 0.0], [2.513, 1.429, 46.772]], "species": ["O", "O", "O", "O", "O", "O", "O", "O", "O", "O", "O", "O", "Co", "Co", "Co", "Co", "Co", "Co", "Co", "Co", "Co", "Co", "Co", "Co", "O", "O", "O", "O", "O", "O", "O", "O", "O", "O", "O", "O", "In", "In", "In", "In", "In", "O", "As", "As", "As", "As", "As", "Ga", "Ga", "Ga", "Ga", "Ga", "As", "As", "As", "As", "As", "In", "In", "In", "In", "In", "As", "As", "As", "As", "As", "Ga", "Ga", "Ga", "Ga", "Ga", "As", "As", "As", "As", "As", "In", "In", "In", "In", "In", "As", "As", "As", "As", "As", "Ga", "Ga", "Ga", "Ga", "Ga", "As", "As", "As", "As", "As", "In", "In", "In", "In", "In", "As", "As", "As", "As", "As", "Ga", "Ga", "Ga", "Ga", "Ga", "As", "As", "As", "As", "As", "In", "In", "In", "In", "In", "As", "As", "As", "As", "As", "Ga", "Ga", "Ga", "Ga", "Ga", "As", "As", "As", "As", "As", "O", "In", "In", "In", "In", "In", "O", "O", "O", "O", "O", "O", "O", "O", "O", "O", "O", "O", "Co", "Co", "Co", "Co", "Co", "Co", "Co", "Co", "Co", "Co", "Co", "Co", "O", "O", "O", "O", "O", "O", "O", "O", "O", "O", "O", "O", "Pt", "Pt", "Pt", "Pt", "Pt", "Pt", "Pt", "Pt", "Pt", "Pt", "Pt", "Pt", "O", "O", "O", "O", "O", "O", "O", "O", "O", "O", "O", "O", "Co", "Co", "Co", "Co", "Co", "Co", "Co", "Co", "Co", "Co", "Co", "Co", "O", "O", "O", "O", "O", "O", "O", "O", "O", "O", "O", "O", "Pt", "Pt", "Pt", "Pt", "Pt", "Pt", "Pt", "Pt", "Pt", "Pt", "Pt", "Pt"], "cartesian_positions_angstrom": [[-6.712, 10.938, -18.458], [-3.25, 7.488, -18.476], [-2.568, 4.686, -18.471], [-0.452, 6.792, -18.46], [-8.056, 6.095, -18.443], [-6.02, 8.136, -18.44], [-1.855, 1.919, -18.446], [0.909, 1.262, -18.433], [-8.765, 8.849, -18.425], [0.214, 4.023, -18.436], [2.973, 3.319, -18.423], [-5.294, 5.366, -18.425], [-2.081, 6.302, -17.599], [-5.518, 9.749, -17.542], [-10.394, 8.374, -17.51], [-1.389, 3.536, -17.519], [-8.297, 10.475, -17.496], [0.686, 5.622, -17.506], [-4.817, 7.011, -17.502], [1.361, 2.856, -17.485], [-6.937, 4.897, -17.496], [-0.68, 0.766, -17.485], [-7.615, 7.693, -17.467], [-4.139, 4.225, -17.471], [-4.375, 8.602, -16.579], [-9.276, 7.179, -16.561], [-9.94, 10.005, -16.547], [-0.968, 5.166, -16.555], [-3.615, 5.849, -16.552], [-7.097, 9.357, -16.524], [-6.417, 6.516, -16.525], [-7.795, 12.038, -16.527], [-0.285, 2.365, -16.522], [-2.934, 3.038, -16.518], [-1.636, 7.861, -16.492], [1.879, 4.522, -16.464], [-2.061, 6.304, -14.925], [-6.419, 10.719, -14.872], [-2.016, 1.907, -14.892], [-10.376, 10.321, -14.51], [-6.28, 6.19, -14.482], [-10.091, 8.356, -13.935], [0.007, 6.224, -13.289], [-8.489, 5.918, -13.253], [-4.056, 6.208, -13.181], [-0.11, 2.164, -13.142], [-8.275, 10.552, -13.048], [-8.961, 8.25, -12.417], [-4.144, 4.105, -11.851], [-0.102, 4.234, -11.815], [-0.053, 0.111, -11.71], [-4.175, 8.221, -11.662], [-6.376, 8.26, -10.615], [1.98, 4.184, -10.458], [-6.187, 4.158, -10.456], [-2.125, 4.177, -10.435], [-10.434, 8.314, -10.429], [-6.206, 10.276, -8.957], [-6.228, 6.312, -8.906], [2.115, 2.09, -8.865], [-2.083, 2.085, -8.848], [-2.09, 6.26, -8.84], [-8.31, 6.225, -7.295], [-0.004, 6.232, -7.261], [-4.172, 6.232, -7.268], [-8.262, 10.389, -7.288], [0.015, 2.078, -7.281], [-8.308, 8.308, -5.92], [-4.154, 4.154, -5.92], [-4.154, 8.308, -5.92], [0.0, 0.0, -5.92], [0.0, 4.154, -5.92], [-10.385, 8.308, -4.557], [-6.231, 4.154, -4.557], [-6.231, 8.308, -4.557], [2.077, 4.154, -4.557], [-2.077, 4.154, -4.557], [-6.231, 10.385, -2.96], [-2.077, 6.231, -2.96], [-6.231, 6.231, -2.96], [-10.385, 10.385, -2.96], [-2.077, 2.077, -2.96], [-8.308, 6.231, -1.363], [0.0, 6.231, -1.363], [-4.154, 6.231, -1.363], [-8.308, 10.385, -1.363], [0.0, 2.077, -1.363], [-8.308, 8.308, 0.0], [-4.154, 4.154, 0.0], [-4.154, 8.308, 0.0], [0.0, 0.0, 0.0], [0.0, 4.154, 0.0], [-10.385, 8.308, 1.363], [-6.231, 4.154, 1.363], [-6.231, 8.308, 1.363], [2.077, 4.154, 1.363], [-2.077, 4.154, 1.363], [-6.231, 10.385, 2.96], [-2.077, 6.231, 2.96], [-6.231, 6.231, 2.96], [-10.385, 10.385, 2.96], [-2.077, 2.077, 2.96], [-8.308, 6.231, 4.557], [0.0, 6.231, 4.557], [-4.154, 6.231, 4.557], [-8.308, 10.385, 4.557], [0.0, 2.077, 4.557], [-8.308, 8.308, 5.92], [-4.154, 4.154, 5.92], [-4.154, 8.308, 5.92], [0.0, 0.0, 5.92], [0.0, 4.154, 5.92], [-10.38, 8.317, 7.287], [-6.238, 4.123, 7.273], [-6.235, 8.322, 7.253], [2.08, 4.191, 7.286], [-2.076, 4.147, 7.293], [-6.262, 6.233, 8.808], [-6.222, 10.377, 8.872], [-10.376, 10.419, 8.872], [-1.991, 6.215, 8.919], [-2.162, 2.094, 8.952], [-4.202, 6.25, 10.387], [0.015, 1.99, 10.447], [-8.285, 10.313, 10.467], [-8.291, 6.205, 10.479], [-0.015, 6.095, 10.614], [-4.335, 4.152, 11.652], [-12.293, 8.243, 11.781], [-4.173, 8.262, 11.796], [-8.314, 8.263, 11.85], [0.026, 3.556, 12.352], [-2.323, 4.179, 13.048], [2.312, 4.05, 13.123], [-2.133, 8.075, 13.205], [-6.223, 8.371, 13.217], [-10.313, 8.302, 13.277], [-0.037, 2.56, 13.97], [-6.227, 6.135, 14.475], [-1.966, 2.049, 14.521], [1.802, 2.152, 14.868], [-6.257, 10.411, 14.931], [-1.882, 5.916, 14.911], [-0.564, 4.607, 16.505], [-8.882, 6.603, 16.508], [-1.241, 7.248, 16.521], [-3.25, 5.294, 16.516], [-9.573, 9.448, 16.543], [-2.574, 2.447, 16.523], [2.227, 3.783, 16.545], [-6.069, 5.97, 16.525], [0.23, 1.768, 16.554], [-6.742, 8.776, 16.55], [-7.424, 11.42, 16.57], [-3.985, 8.007, 16.563], [-8.367, 8.249, 17.477], [-4.893, 4.774, 17.463], [-7.69, 5.45, 17.49], [-5.58, 7.573, 17.497], [0.632, 3.385, 17.503], [-2.121, 4.088, 17.492], [-1.423, 1.282, 17.504], [-0.057, 6.142, 17.504], [-9.062, 10.99, 17.536], [-11.127, 8.917, 17.538], [-2.841, 6.868, 17.531], [-6.287, 10.304, 17.606], [-7.218, 7.088, 18.423], [-3.739, 3.616, 18.42], [-6.488, 4.324, 18.432], [-4.45, 6.366, 18.437], [-0.978, 2.904, 18.434], [1.12, 4.989, 18.437], [3.886, 4.284, 18.462], [1.785, 2.225, 18.471], [-1.652, 5.676, 18.452], [-9.943, 7.77, 18.473], [-7.904, 9.814, 18.48], [-5.096, 9.132, 18.472], [-3.743, 3.618, 20.424], [-0.976, 2.908, 20.434], [-1.652, 5.675, 20.439], [1.116, 4.992, 20.436], [3.881, 4.295, 20.456], [-9.958, 7.77, 20.464], [-7.216, 7.084, 20.432], [1.787, 2.226, 20.46], [-7.902, 9.826, 20.467], [-5.103, 9.134, 20.459], [-2.342, 8.467, 20.432], [-4.442, 6.37, 20.434], [-3.74, 3.609, 22.426], [-0.97, 2.913, 22.437], [-1.663, 5.684, 22.436], [1.108, 4.991, 22.437], [3.877, 4.299, 22.455], [-9.975, 7.763, 22.461], [-7.205, 7.073, 22.439], [1.796, 2.223, 22.456], [-7.896, 9.842, 22.462], [-5.124, 9.147, 22.453], [-2.358, 8.456, 22.433], [-4.433, 6.38, 22.434], [-3.268, 5.213, 23.377], [-0.499, 4.52, 23.379], [-1.192, 7.29, 23.375], [-2.576, 2.443, 23.377], [0.192, 1.751, 23.395], [-9.501, 9.367, 23.402], [-6.73, 8.674, 23.395], [2.27, 3.828, 23.394], [-7.423, 11.444, 23.405], [-8.806, 6.597, 23.395], [-6.038, 5.906, 23.379], [-3.959, 7.981, 23.387], [-2.792, 6.815, 24.33], [-0.027, 6.126, 24.317], [-4.873, 4.74, 24.315], [-2.105, 4.047, 24.32], [0.664, 3.357, 24.333], [-9.03, 10.974, 24.346], [-6.255, 10.276, 24.346], [-1.417, 1.282, 24.334], [-11.107, 8.896, 24.348], [-8.334, 8.201, 24.335], [-5.563, 7.505, 24.332], [-7.638, 5.43, 24.333], [-0.043, 6.12, 26.313], [-1.421, 1.288, 26.335], [-2.094, 4.056, 26.318], [0.663, 3.352, 26.331], [-9.034, 10.99, 26.344], [-6.249, 10.272, 26.348], [-7.651, 5.42, 26.335], [-11.118, 8.897, 26.349], [-8.349, 8.213, 26.331], [-5.551, 7.517, 26.333], [-2.781, 6.801, 26.338], [-4.888, 4.757, 26.31]]}}], "notes_on_the_results": {"notes": ["the chemical potentials given are in the middle of the range that the two crystals allow; the search could add or remove atoms at those, as if from a reservoir, and the interface energy includes what that gained; had the two crystals been their only source, with pure elements left over, the same cells would give about 0.5 J/m², or less if those elements reacted in turn", "at electron barriers under 0.17 eV the Fermi level is inside r²SCAN's own conduction band, whose electrons may hold the barrier up", "at hole barriers under 0.05 eV the Fermi level is inside r²SCAN's own valence band, whose holes may hold the barrier up", "the calculated gap is 0.2 to 0.4 eV narrower than the measured one"]}, "run_times": ["structure search with the learned potential PET-MAD, 3 runs (239 to 281 atoms): 1,278 to 1,329 s each on 16 vCPUs (AMD EPYC).", "r²SCAN relaxation in our DFT code, 2 runs (239 to 280 atoms): 214 to 376 s each on 60 vCPUs (AMD EPYC).", "r²SCAN single point in our DFT code (280 atoms): 1,233 s on 60 vCPUs (AMD EPYC).", "r²SCAN single point in our DFT code (239 atoms): 284 s on 60 vCPUs (AMD EPYC)."]}